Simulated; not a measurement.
{"formula": "MgRh6Al5", "space_group": "Immm", "property": "electric field gradients and quadrupole couplings", "method": {"name": "r²SCAN", "program": "dft", "known_error": "In our tests on 74 crystals, 83 quadrupole couplings of various elements lay typically 10% from the measured ones, and within 25% four times in five, though small ones can be far off."}, "notes": ["The gradients are for atoms at rest. Vzz is the tensor's principal value of largest size. A coupling is the size of eQVzz/h, for the isotope's tabulated quadrupole moment Q (Stone, IAEA, INDC(NDS)-0833, 2021). A site's number counts its element's sites in the structure's order."], "caution": "Some of these results are doubtful; see the notes after them.", "values": {"sites": {"Mg": {"Vzz_1e21_V_per_m2": -0.08, "asymmetry": 0.55, "isotope": "25Mg", "quadrupole_coupling_size_MHz": 0.373, "highest_NQR_line_MHz": 0.106}, "Rh1": {"Vzz_1e21_V_per_m2": -0.91, "asymmetry": 0.57}, "Rh2": {"Vzz_1e21_V_per_m2": null}, "Al1": {"Vzz_1e21_V_per_m2": 0.61, "asymmetry": 0.95, "Vzz_axis": "along c", "isotope": "27Al", "quadrupole_coupling_size_MHz": 2.18, "highest_NQR_line_MHz": 0.581}, "Al2": {"Vzz_1e21_V_per_m2": -0.07, "asymmetry": 0.73, "Vzz_axis": "along c", "isotope": "27Al", "quadrupole_coupling_size_MHz": 0.253, "highest_NQR_line_MHz": 0.07}, "Al3": {"Vzz_1e21_V_per_m2": 0.32, "asymmetry": 0.98, "isotope": "27Al", "quadrupole_coupling_size_MHz": 1.12, "highest_NQR_line_MHz": 0.297}}}, "structure": {"cell": {"a": 4.228, "b": 5.984, "c": 12.679}, "sites": [["Mg", "2a", 0, 0, 0], ["Rh", "4h", 0, 0.2428, 0.5], ["Rh", "8l", 0, 0.2536, 0.1694], ["Al", "2d", 0.5, 0, 0.5], ["Al", "4i", 0, 0, 0.3329], ["Al", "4j", 0.5, 0, 0.1647]], "relaxed_in": "r²SCAN", "starting_structure": "a calculated one from the Alexandria database"}, "ground_state": {"method": "r²SCAN", "program": "dft", "energy_above_hull_meV_per_atom": 0, "magnetic_order": "none"}, "notes_on_the_results": {"notes": ["In 10²¹ V/m², Vzz comes out as +0.48 (asymmetry 0.33) at Rh2. That isn't given as a value, since it changes much with the k-points.", "By Löwdin's projections, Al1's p orbital along the axis of Vzz holds 0.71 electrons, and the two across it 0.78 each on average; Al2's p orbital along the axis of Vzz holds 0.73 electrons, and the two across it 0.73 each on average; Al3's p orbital along the axis of Vzz holds 0.71 electrons, and the two across it 0.78 each on average. These counts move charge from anions to cations, so they compare only between sites with like neighbours, and to about 0.03 electron. In our tests an imbalance of under 0.2 electron followed the gradient poorly.", "At Mg and Rh1, a coarser mesh of k-points may change the gradient by up to a quarter, or by 0.04 × 10²¹ V/m² where it is small.", "Where the asymmetry is near 1, Vzz's sign and axis say little."]}, "run_times": {"this_property": ["r²SCAN single point with electric field gradients (12 atoms, 1,125 k-points): 12 s on 16 vCPUs (AMD EPYC).", "r²SCAN single point with electric field gradients (12 atoms, 540 k-points): 18 s on 4 vCPUs (AMD EPYC).", "r²SCAN single point (12 atoms, 540 k-points): 29 s on 4 vCPUs (AMD EPYC).", "Together these used 6.3 vCPU-minutes."]}}